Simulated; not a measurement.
{"formula": "C13H18N2OS", "space_group": "Cc", "property": "effective masses", "method": {"name": "r²SCAN+rVV10 without spin–orbit coupling or phonons, as the bare bands' conductivity masses, averaged over each edge's carriers at 300 K", "program": "The DFT code and BoltzTraP2 26.3.1"}, "notes": ["A carrier's mass is the harmonic mean over directions.", "The distance to the next band is the least at one k-point, among the states within 0.1 eV of the edge.", "Coordinates of k are in the reciprocal axes of the conventional cell.", "The remaining notes are on the crystal's structure and ground state.", "In a crystal of molecules, the gap in r²SCAN+rVV10 was typically 35 to 45% narrower than by G₀W₀ in our tests."], "structure": {"cell": {"a": 10.325, "b": 14.344, "c": 8.88, "beta": 111.81}, "sites": [["C", "4a", 0, 0.0125, 0], ["C", "4a", 0.0083, 0.3075, 0.4409], ["C", "4a", 0.0234, 0.1075, 0.9846], ["C", "4a", 0.0859, 0.0347, 0.6376], ["C", "4a", 0.0933, 0.3092, 0.7463], ["C", "4a", 0.128, 0.1541, 0.1066], ["C", "4a", 0.1377, 0.3628, 0.4521], ["C", "4a", 0.1902, 0.0117, 0.2617], ["C", "4a", 0.2106, 0.1069, 0.2472], ["C", "4a", 0.2561, 0.3449, 0.614], ["C", "4a", 0.2953, 0.4089, 0.8883], ["C", "4a", 0.3943, 0.1117, 0.5051], ["C", "4a", 0.4706, 0.1733, 0.0884], ["H", "4a", 0.0285, 0.2326, 0.4344], ["H", "4a", 0.0675, 0.3277, 0.8504], ["H", "4a", 0.0699, 0.1084, 0.6487], ["H", "4a", 0.1148, 0.4376, 0.4405], ["H", "4a", 0.1225, 0.2351, 0.758], ["H", "4a", 0.1481, 0.2275, 0.0952], ["H", "4a", 0.1741, 0.343, 0.3553], ["H", "4a", 0.2526, 0.027, 0.8688], ["H", "4a", 0.2851, 0.2708, 0.6205], ["H", "4a", 0.3322, 0.0805, 0.5687], ["H", "4a", 0.3481, 0.3852, 0.6251], ["H", "4a", 0.372, 0.4957, 0.7604], ["H", "4a", 0.3837, 0.217, 0.0871], ["H", "4a", 0.4203, 0.175, 0.8297], ["H", "4a", 0.4569, 0.0578, 0.4768], ["H", "4a", 0.438, 0.1004, 0.0875], ["H", "4a", 0.4643, 0.1643, 0.5812], ["H", "4a", 0.4579, 0.3551, 0.377], ["O", "4a", 0.3078, 0.1591, 0.3624], ["N", "4a", 0.2144, 0.3637, 0.7522], ["N", "4a", 0.3947, 0.4662, 0.8729], ["S", "4a", 0.2704, 0.3966, 0.0658]], "relaxed_in": "r²SCAN+rVV10", "starting_structure": "a measured one from the Crystallography Open Database"}, "values": {"electron_mass_mₑ": 15, "electron_masses_by_direction_mₑ": {"at 9° from the normal to the ab plane": 7.3, "along b": 25, "at 9° from a": 38}, "electron_density_of_states_mass_mₑ": 15, "effective_density_of_conduction_states_at_300_K_per_cm3": 1.4e+21, "conduction_bottom_at": "near k = (0, 0, 0.33)", "distance_to_the_next_conduction_band_eV": 0.0, "hole_mass_mₑ": 4.5, "hole_masses_by_direction_mₑ": {"at 2° from the normal to the bc plane": 2.0, "at 2° from c": 7.0, "along b": 35}, "hole_density_of_states_mass_mₑ": 5.5, "effective_density_of_valence_states_at_300_K_per_cm3": 3.2e+20, "valence_top_at": "zone-boundary point k = (0, 1, 0)", "distance_to_the_next_valence_band_eV": 0.04}, "ground_state": {"method": "r²SCAN+rVV10", "program": "dft", "energy_above_hull_meV_per_atom": 157, "magnetic_order": "none"}, "notes_on_the_results": {"on_the_method": {"known_error": "We have no test on crystals of molecules or on bands as narrow as its electrons' and holes', whose masses depend strongly on the functional, and whose real carriers often hop as small polarons."}}, "run_times": {"this_property": ["r²SCAN+rVV10 single point with band energies, 6 runs (70 atoms, 3×3×3 k-mesh): from 20 s (bands at 1 k-point) to 4.9 min (bands at 320 k-points) on 16 vCPUs, summing to 12 min.", "BoltzTraP2, band interpolation and Boltzmann transport (70 atoms, 8 bands, 466 irreducible k-points): 6 s on 4 vCPUs (AMD EPYC).", "Together these used 3.2 vCPU-hours."]}}